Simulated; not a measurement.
{"formula": "KLiAl2Cl8", "space_group": "R-3", "property": "band gap", "method": {"name": "HSE06, without phonons or spin–orbit coupling, but for the values that name the coupling", "program": "dft"}, "notes": ["HSE06's band edges were sought on its k-mesh, at points where the ground state's bands lie at or near their edges, and where its own levels pointed to a narrower gap. So a place that symmetry doesn't fix is usually taken from those bands, and is only rough.", "Coordinates of k are in the reciprocal axes of the conventional cell."], "structure": {"cell": {"a": 6.192, "c": 26.499}, "sites": [["K", "3a", 0, 0, 0], ["Li", "3b", 0, 0, 0.5], ["Al", "6c", 0, 0, 0.2481], ["Cl", "6c", 0, 0, 0.329], ["Cl", "18f", -0.0049, 0.3286, 0.224]], "relaxed_in": "r²SCAN+rVV10", "starting_structure": "a calculated one from the Alexandria database"}, "values": {"band_gap_eV": 6.95, "gap_type": "indirect", "valence_top_at": "near k = (0.56, −0.37, 1.03)", "conduction_bottom_at": "Γ", "least_direct_gap_eV": 7.01, "least_direct_gap_at": "Γ", "band_gap_with_spin_orbit_eV": 6.95}, "ground_state": {"method": "r²SCAN+rVV10", "program": "dft", "energy_above_hull_meV_per_atom": 6, "band_gap_eV": 6.22, "magnetic_order": "none"}, "notes_on_the_results": {"notes": ["Spin–orbit coupling doesn't change the gap in r²SCAN on this structure, and so is taken not to change HSE06's."], "on_the_method": {"known_error": "In our tests on 19 halides to which it gave over 6 eV, HSE06 was 2 eV narrower than the measured gap on average."}}, "run_times": {"this_property": ["HSE06 single point with band energies (12 atoms, 25 k-points, bands at 5 k-points): 9 s on 16 vCPUs (Intel Xeon).", "r²SCAN single point, 2 runs (12 atoms): 9 s (32 k-points) and 18 s (196 k-points) on 4 vCPUs (Intel Xeon).", "r²SCAN single point with band energies, 2 runs (12 atoms, 32 k-points): 12 s (bands at 51 k-points) and 12 s (bands at 26 k-points) on 4 vCPUs (Intel Xeon).", "r²SCAN+SOC single point with band energies (12 atoms, 32 k-points, with a search for the band edges over many further k-points): 11 s on 16 vCPUs (Intel Xeon).", "Together these used 8.7 vCPU-minutes.", "Of these, the runs added for a study of the band edges with spin–orbit coupling (methods run: r²SCAN, r²SCAN+SOC) used 6.3 vCPU-minutes.", "A calculation may also rest on runs that weren't added for it."]}}